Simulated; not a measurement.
{"film": "amorphous Ga–Zn oxide (Ga:Zn = 2:1)", "defect": "one added H", "series": "Added H atoms in amorphous Ga–Zn oxide (Ga:Zn = 2:1), from site to site", "method": "Plane-wave PAW DFT in our DFT code, at the one k-point (¼, ¼, ¼) and at the film's own fixed lattice. r²SCAN found the structures, with the middle of a smooth cutoff at 330 eV in the searches and then at 540 eV. HSE06, DD-PBE0 and HISS are single points at those structures, at 510 eV. DD-PBE0 has 1/ε∞ = 0.313 of exact exchange, by the film's calculated ε∞, and HISS is a double range-separated hybrid. An even number of electrons was relaxed without spin, and then tested for a lower magnetic state in r²SCAN, but in the hybrids only at saddles with a narrow gap. \"HSE06, relaxed\" is no single point, but has each structure converged again in HSE06. At each charge DFT relaxed starting structures about the site, and for a full shell that stayed there a learned potential proposed more. The lowest form at the site was taken, which needn't be the lowest in the cell. Where hops were searched, it then settled, step by step, into any lower minimum that it reaches with its electrons kept, either over less than 0.2 eV or, if that minimum is no hop away, by a way no higher than its lowest hop. Values are for the settled form unless they say otherwise. H was searched throughout one sphere, of radius 3.5 Å about an O, so its forms lie at different places. At +1 it's a hydroxyl. At −1 it was searched as H⁻ on metal, and separately as a hydroxyl beside two electrons that metals trap within 4.2 Å of the H, and a level takes the lower of those in each method unless it says otherwise. That second search mostly began by drawing two metals together as the O between them made way. It had no learned potential, hops or settling, so how fast its form arises is unknown, and charge 0 wasn't started from it. A formation energy has the Fermi level at the conduction edge, counts O from ½O₂ and H from ½H₂ at rest, and has Kumagai and Oba's correction for a charge's images. A level (q/q′) is the Fermi level at which those charges tie. Levels are counted from the same method's conduction edge in the perfect cell, with its atoms at rest, so a negative one is in the gap and a positive one in the band. That edge is at Γ, from a 2×2×2 mesh. Electrons that spread over more than a quarter of the atoms are the band's, and give no value. Atoms' shares and charges, lengths and harmonic wavenumbers are r²SCAN's. A free energy adds the ideal gas and three modes for each atom that comes or goes, and no other change in the film's vibrations or edges. To see whether the glass itself had relaxed, each full shell's form was undone, with any missing O put back in the best of up to 25 holes. A form one hop away wasn't, and may include such a gain. It's the end of one of the lowest few hops, and others may end lower. In, Ga and Zn count as bonded to O within 2.65, 2.35 and 2.5 Å, and to H within 2.45, 2.2 and 2.25. A bond to O is broken or made if it passes that by 0.15 Å on both sides. Coordinates are in Å from the O, the vacant site, the H or the middle of two H.", "film's_making": "The film is modelled by 8 cubic, periodic and stoichiometric cells of 168 atoms, with no surface and no hydrogen of their own. A learned potential cooled each from a melt, at 10 K/ps from 1,900 to 700 K, at no pressure. r²SCAN relaxed the cells to zero pressure, though a cube keeps a shear stress of about 1 GPa, and aged them: it put a vacancy (neutral, and +2) or a proton at each O, or a hydride beside each metal atom, relaxed, undid that and relaxed again, and kept any form that was over 0.04 eV lower with no O–O or metal–metal bond. A wider search can still find lower ones. A sputtered or ALD film isn't made so, and its structure may differ.", "known_errors": "At 34 sites r²SCAN's search was repeated with twice the effort and another seed. Of their 60 forms, 49 kept their energy within 0.05 eV. Seven came out lower, by up to 0.4 eV (about 30% of r²SCAN's gap), and four higher, by up to 0.75. Forms in five compositions were relaxed again in cells eight times as large, in r²SCAN at the lower cutoff and with no new search. Some bare vacancies then gave their electrons to the band, and fell by 0.4 to 1.5 eV (30% of r²SCAN's gap or more), so the small cell can hold forms that a film wouldn't. They were all three neutral ones whose filled level lay within 0.3 eV of the conduction edge, three of 13 from there to 0.7, and seven of nine at +1 within 0.6, but none of 13 deeper forms. With electrons kept at the defect, 39 levels moved by 0.05 eV (root mean square; 4% of that gap), and 81 formation energies by 0.06, but 20 others, in which more than five atoms move over 0.5 Å, by 0.18 (15%). At the same structures, 16 r²SCAN levels differed in VASP by 0.04 eV, and 40 formation energies by 0.07 (root mean squares; 3 and 5% of the gap). From each method's conduction edge, 29 levels lay on average 0.57 eV higher in r²SCAN than in the RPA with G₀W₀'s edge, and 0.40 higher in HSE06 (19 and 14% of G₀W₀'s gap). DD-PBE0's and HISS's differed from the RPA's by 2 and 5% of it (root mean squares), though their gaps are 17% wider. Those tests were made before the hydroxyl was searched at −1. With about twice the starts its energy stayed within 0.05 eV at 17 of 24 sites, fell at six, by up to 0.3 eV (about 25% of r²SCAN's gap), and rose at one, by 0.4. A site then also starts from the whole cell's other minima, which lowered about one in eight, by a median of 0.3 eV and up to 1.2. Others may be missed by as much. In cells eight times as large, 20 forms with two electrons trapped beside one H were relaxed again too. Five of the nine whose filled level lay over r²SCAN's conduction edge or within 0.3 eV of it gave them to the band, but none of 11 deeper ones. With their electrons kept, their levels moved by 0.05 eV (root mean square; 3% of r²SCAN's gap). With the hydroxyl, 13 r²SCAN levels differed in VASP by 0.02 eV (2% of the gap), and 11 lay on average 0.57 eV over the RPA's, HSE06's 0.36 over, DD-PBE0's 0.04 under and HISS's 0.06 over (19, 12, 1 and 2% of G₀W₀'s gap). The correction for images puts its whole charge at the H, which by a model of two point charges lowers its level by about 0.02 eV.", "lab_check": "We found no measured thermodynamic level or formation energy of this defect in an amorphous film, so those and their trends with composition are unchecked. r²SCAN and HSE06 make H a shallow donor in crystalline ZnO, In₂O₃ and β-Ga₂O₃, as H or muonium is observed to be, while DD-PBE0 and HISS put its (+1/−1) level 0.3 eV under β-Ga₂O₃'s conduction edge. In dense amorphous InGaZnO₄ each method makes the lowest H⁺ stabler than the lowest H⁻ up to the conduction edge, in all eight cells, and in HSE06 no neutral atom was stable at any of 58 sites, as measured carriers and muons imply. A hydroxyl beside two trapped electrons, which was searched after that check, is stabler than the cell's lowest H⁺ at the edge in one of them in DD-PBE0 and HISS, and in none in r²SCAN or HSE06. With no bar set, H⁻'s filled level there (at the 50 or so sites where it stood out from the valence band) was on average 27% shallower in HSE06 than a measured state that grows with H but may be OH's, and 3 to 6% deeper in HISS and DD-PBE0. Five of hydrogen's harmonic wavenumbers in crystalline ZnO and In₂O₃ were 5.3% from measured ones in r²SCAN (root mean square, with the stretches' anharmonicity taken out), which just misses our bar of 5%. HSE06's gap of amorphous InGaZnO₄ is 21% under measured ones, and DD-PBE0's and HISS's are 8 to 9% over.", "cell": {"atoms": "Ga48 Zn24 O96", "side_Å": 12.94, "film's_density_g/cm³": 5.08}, "site": "cell 8, site 148, an O that was chosen at random, apart from its cell's others", "cell's_gap_eV": {"r²SCAN": 2.05, "HSE06": 3.3, "DD-PBE0": 4.65, "HISS": 4.25, "HSE06, relaxed": 3.33}, "calculated_static_permittivity_in_the_correction": 10.4, "charges": [{"charge": "+1", "starting_structures": "55, of which 9 went to another place or bonding", "hydrogen_is": "a hydroxyl", "hydrogen": [{"nearest_O_Å": 0.987, "next_O_Å": 1.74, "between_those_O_Å": 2.69, "nearest_O's_metals": "Ga at 1.84 Å (4 O), Zn at 1.89 Å (4 O)", "Bader_charge_e": 0.64}], "from_the_chosen_site_Å": 3.35, "film's_change": {"furthest_move": "Ga by 1.01 Å", "move_over_0.5_Å": "1 Ga and 1 Zn", "bonds_broken": "1 Ga–O and 1 Zn–O", "bonds_made": "1 Ga–O and 1 Zn–O"}, "atoms_within_3.5_Å_xyz": "H 0.00 0.00 0.00; O -0.14 -0.41 0.89; O 0.70 0.94 -1.28; Zn 1.47 -1.15 1.54; Ga -1.83 -0.75 1.54; O 2.26 -1.34 -0.37; Ga 2.43 0.16 -1.38; Ga 1.36 2.48 -0.11; O -0.51 2.74 0.61; Ga -0.55 1.06 -2.64; O -1.18 -0.68 -2.83; O -2.65 -1.77 0.27; O -2.10 1.66 -1.76; O -2.29 0.91 2.08; Zn -2.55 -1.40 -1.60; Ga -1.03 2.22 2.29", "H's_wavenumbers_cm⁻¹": [3264, 1164, 727], "formation_energy_eV": {"r²SCAN": -0.48, "HSE06": -0.21, "DD-PBE0": 0.32, "HISS": 0.09, "HSE06, relaxed": -0.19}, "of_which_the_images'_correction_in_r²SCAN_eV": 0.14, "to_add_for_a_free_energy_eV": {"for its H, against 0.05 bar of H₂": {"100 °C": 0.44}}}, {"charge": "0", "searched_without": "any start from the hydroxyl beside trapped electrons, which with one electron may be a form too, and the lowest", "starting_structures": "2, of which 2 gave electrons to the conduction band", "no_form": "r²SCAN found none here, and the hybrids weren't tried."}, {"charge": "−1", "searched_as": "H⁻ on metal", "starting_structures": "45, of which 11 went to another place or bonding and 4 gave electrons to the conduction band", "hydrogen_is": "H on metal", "hydrogen": [{"nearest_O_Å": 2.446, "its_metals": "Zn at 1.63 Å (3 O), Ga at 1.87 Å (4 O)", "Bader_charge_e": -0.46}], "from_the_chosen_site_Å": 3.37, "film's_change": {"furthest_move": "Zn by 0.79 Å", "move_over_0.5_Å": "1 Zn", "bonds_broken": "1 Zn–O", "bonds_made": "1 Zn–O"}, "atoms_within_3.5_Å_xyz": "H 0.00 0.00 0.00; Zn 0.63 1.23 -0.86; Ga -1.75 0.61 0.27; O -1.83 -1.04 1.25; O -1.33 1.56 -1.35; O 0.79 -2.35 0.99; O 2.50 0.39 0.97; O 0.19 -1.65 -2.31; O -1.47 1.82 1.66; Ga 0.33 -2.74 -0.80; Ga 2.40 -1.44 0.70; Ga -0.51 -1.97 2.27; O 0.89 3.02 -0.09; O 2.36 1.29 -1.70; O 0.07 -0.42 3.25; O 2.38 -2.03 -1.06; Zn 1.77 0.67 2.78; Ga -0.19 3.17 1.39", "H's_wavenumbers_cm⁻¹": [1610, 1036, 598], "highest_filled_Kohn–Sham_level_with_over_8%_on_H,_where_near_or_over_the_valence_edge_eV": {"r²SCAN": -1.41, "HSE06": -2.43, "DD-PBE0": -3.72, "HISS": -3.26, "HSE06, relaxed": -2.45}, "formation_energy_eV": {"r²SCAN": 0.63, "HSE06": 0.39, "DD-PBE0": -0.17, "HISS": 0.06, "HSE06, relaxed": 0.38}, "of_which_the_images'_correction_in_r²SCAN_eV": 0.14, "to_add_for_a_free_energy_eV": {"for its H, against 0.05 bar of H₂": {"100 °C": 0.32, "250 °C": 0.44}}}, {"charge": "−1", "searched_as": "a hydroxyl beside two trapped electrons", "starting_structures": "84, of which 8 gave electrons to the conduction band, 28 went to another place or bonding and 3 trapped their charge elsewhere in the film. The structure given was relaxed from a minimum of another search in this cell", "hydrogen_is": "a hydroxyl", "hydrogen": [{"nearest_O_Å": 0.967, "next_O_Å": 2.14, "between_those_O_Å": 3.05, "nearest_O's_metals": "Ga at 1.97 Å (5 O), Zn at 2.02 Å (4 O)", "Bader_charge_e": 0.57}], "trapped_electrons": {"of_the_highest_filled_level": "Ga with 3 O has 21% (and gains 0.64 e), Ga with 3 O has 19% (and gains 0.57 e)", "closest_of_those_metals": "Ga–Ga at 2.45 Å, against 4.20 in the perfect film"}, "from_the_chosen_site_Å": 2.93, "film's_change": {"furthest_move": "O by 0.97 Å", "move_over_0.5_Å": "2 O, 2 Ga and 1 Zn", "bonds_broken": "2 Ga–O and 2 Zn–O", "bonds_made": "1 Ga–O and 1 Zn–O"}, "atoms_within_3.5_Å_xyz": "H 0.00 0.00 0.00; O -0.49 -0.83 0.02; O 0.21 2.12 -0.20; Ga -2.38 -0.32 0.25; Zn -0.14 -1.73 1.79; O 1.52 0.07 -2.16; Ga 0.78 1.75 -1.90; Zn 1.55 2.00 1.18; O -2.47 1.20 -0.81; O -1.96 -0.63 2.14; Ga 1.22 -1.78 -2.06; O 2.10 -2.21 -0.52; O 1.53 -0.99 2.50; Ga -1.56 2.68 -0.23; O 3.00 0.81 0.70; Ga 3.22 -0.89 0.20; O -2.90 -1.73 -0.92", "H's_wavenumbers_cm⁻¹": [3698, 847, 677], "trapped_electrons'_Kohn–Sham_level_eV": {"r²SCAN": -1.42, "HSE06": -2.22, "DD-PBE0": -3.42, "HISS": -2.87, "HSE06, relaxed": -2.17}, "formation_energy_eV": {"r²SCAN": 0.31, "HSE06": 0.09, "DD-PBE0": -0.36, "HISS": 0.01, "HSE06, relaxed": 0.07}, "of_which_the_images'_correction_in_r²SCAN_eV": 0.04, "to_add_for_a_free_energy_eV": {"for its H, against 0.05 bar of H₂": {"100 °C": 0.44}}, "relaxed_at_+1,_in_r²SCAN_at_the_lower_cutoff": {"over_the_form_given_at_+1_eV": 0.41, "film's_furthest_atom_from_its_first_place_Å": 0.74}}], "level_(+1/−1)_from_the_conduction_edge_eV": {"r²SCAN": 0.4, "HSE06": 0.15, "DD-PBE0": -0.34, "HISS": -0.04, "HSE06, relaxed": 0.13}, "that_level_with_each_form_at_−1_eV": {"searched as H⁻ on metal": {"r²SCAN": 0.56, "HSE06": 0.3, "DD-PBE0": -0.25, "HISS": -0.01, "HSE06, relaxed": 0.28}, "searched as a hydroxyl beside two trapped electrons": {"r²SCAN": 0.4, "HSE06": 0.15, "DD-PBE0": -0.34, "HISS": -0.04, "HSE06, relaxed": 0.13}}, "stable_charge_at_the_conduction_edge,_before_any_hop": {"r²SCAN": "+1", "HSE06": "+1", "DD-PBE0": "−1", "HISS": "−1", "HSE06, relaxed": "+1"}, "those_methods_agree_on_it": false, "notes": ["At charge +1, the film doesn't go back once the defect is undone, but in r²SCAN stays 0.07 eV over where it began."], "note_on_the_runs": "A run of rough relaxations has up to four, with the time of all and the steps of the longest.", "run_times": ["rough r²SCAN relaxations of a search, in our DFT code, 55 runs (168 to 169 atoms): 88 to 2,167 s each on 4 vCPUs (AMD EPYC, Intel Xeon).", "relaxations with a learned potential, and not DFT, 2 runs (169 atoms): 4 to 6 s each on one shared H100.", "r²SCAN relaxation and single point, in our DFT code, 7 runs (168 to 169 atoms): 152 to 287 s each on 8 vCPUs (AMD EPYC, Intel Xeon).", "single points in HSE06, DD-PBE0, HISS, with the search for lower states, in our DFT code (169 atoms): 866 s on 16 vCPUs (AMD EPYC).", "HSE06 relaxation and single point, in our DFT code (169 atoms): 1,683 s on 16 vCPUs (Intel Xeon).", "r²SCAN force constants by finite differences, in our DFT code, 3 runs (169 atoms): 233 to 493 s each on 8 vCPUs (AMD EPYC).", "single points in HSE06, DD-PBE0, HISS, with the search for lower states, in our DFT code, 3 runs (168 to 169 atoms): 42 to 52 s each on one H100.", "HSE06 relaxation and single point, in our DFT code, 3 runs (168 to 169 atoms): 20 to 30 s each on one H100.", "the molecule H₂ in each method, in our DFT code (2 atoms): 56 s on one H200.", "single points in r²SCAN, HSE06, DD-PBE0, HISS, with the search for lower states, in our DFT code (168 atoms): 124 s on one H100.", "single points in HSE06, with the search for lower states, in our DFT code (168 atoms): 38 s on one H100."]}